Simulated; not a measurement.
{"formula": "CaAtBr", "space_group": "C2/m", "property": "effective masses", "method": {"name": "r²SCAN+rVV10 without spin–orbit coupling or phonons, as the bare bands' conductivity masses, averaged over each edge's carriers at 300 K", "program": "The DFT code and BoltzTraP2 26.3.1", "known_error": "Without spin–orbit coupling, masses in compounds of Tl, Pb, Bi, Po or At can be far off, and in our tests on two lead chalcogenides were about four times the measured ones or more."}, "notes": ["The layers lie in the bc plane.", "A carrier's mass is the harmonic mean over directions.", "The distance to the next band is the least at one k-point, among the states within 0.1 eV of the edge.", "Spin–orbit coupling on its heavy atoms can change the masses markedly.", "Coordinates of k are in the reciprocal axes of the conventional cell.", "The remaining notes are on the crystal's structure and ground state.", "Nearly all the compounds of At from which the hull is built are copies of like elements' compounds, so a missing competing phase is likelier than usual.", "Spin–orbit coupling, left out unless a result names it, is strong in At. In our r²SCAN tests it raised four astatides' formation energies by 0.2 eV per At atom, lowered KAtF₄'s by as much, and narrowed the astatides' gaps by up to 0.9 eV.", "The gap in r²SCAN+rVV10 is typically 20 to 30% too narrow, by our tests.", "With spin–orbit coupling a gap in r²SCAN+rVV10 is usually too narrow, so it needn't be nearer the real one than the gap without."], "caution": "Some of these results are doubtful; see the notes after them.", "structure": {"cell": {"a": 15.045, "b": 4.413, "c": 7.531, "beta": 114.28}, "sites": [["Ca", "4i", 0.2497, 0, 0.2583], ["At", "4i", 0.1089, 0, 0.8018], ["Br", "4i", 0.3589, 0, 0.677]], "relaxed_in": "r²SCAN+rVV10", "starting_structure": "a guess, made by putting other elements into another crystal's structure, with its cell estimated from like compounds, by learned potentials and a fit to DFT's volumes"}, "values": {"electron_mass_mₑ": 0.94, "electron_masses_by_direction_mₑ": {"along b": 0.6, "at 5° from c": 0.8, "at 5° from the normal to the bc plane": 3.7}, "electron_mass_within_layers_mₑ": 0.69, "electron_density_of_states_mass_mₑ": 1.8, "effective_density_of_conduction_states_at_300_K_per_cm3": 5.8e+19, "conduction_bottom_at": "zone-boundary point k = (1, 0, 0)", "distance_to_the_next_conduction_band_eV": 0.0, "hole_mass_mₑ": 1.1, "hole_masses_by_direction_mₑ": {"along b": 0.42, "at 5° from c": 5.8, "at 5° from the normal to the bc plane": 11}, "hole_mass_within_layers_mₑ": 0.79, "hole_density_of_states_mass_mₑ": 3.6, "effective_density_of_valence_states_at_300_K_per_cm3": 1.7e+20, "valence_top_at": "Γ", "distance_to_the_next_valence_band_eV": 0.02}, "ground_state": {"method": "r²SCAN+rVV10", "program": "dft", "energy_above_hull_meV_per_atom": 7, "magnetic_order": "none"}, "notes_on_the_results": {"notes": ["HSE06 puts the conduction bottom at Γ, so the electrons' masses may differ from these."]}, "run_times": {"this_property": ["r²SCAN+rVV10 single point with band energies, 2 runs (6 atoms, 45 k-points): 21 s (bands at 1 k-point) and 37 s (bands at 72 k-points) on 4 vCPUs (Intel Xeon).", "r²SCAN+rVV10 single point with band energies, 4 runs (6 atoms, 45 k-points): from 19 s (bands at 255 k-points) to 26 s (bands at 320 k-points) on 16 vCPUs (Intel Xeon), summing to 87 s.", "BoltzTraP2, band interpolation and Boltzmann transport (6 atoms, 6 bands, 588 irreducible k-points): 9 s on 4 vCPUs (AMD EPYC).", "Together these used 28 vCPU-minutes."]}}